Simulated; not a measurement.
{"formula": "BaPd2As2", "space_group": "I4/mmm", "property": "electric field gradients and quadrupole couplings", "method": {"name": "r²SCAN", "program": "dft", "known_error": "In our tests on 74 crystals, 83 quadrupole couplings of various elements lay typically 10% from the measured ones, and within 25% four times in five, though small ones can be far off."}, "notes": ["The gradients are for atoms at rest. Vzz is the tensor's principal value of largest size. A coupling is the size of eQVzz/h, for the isotope's tabulated quadrupole moment Q (Stone, IAEA, INDC(NDS)-0833, 2021)."], "caution": "Some of these results are doubtful; see the notes after them.", "structure": {"cell": {"a": 4.5, "c": 10.506}, "sites": [["Ba", "2a", 0, 0, 0], ["Pd", "4d", 0, 0.5, 0.25], ["As", "4e", 0, 0, 0.37]], "relaxed_in": "r²SCAN", "starting_structure": "a calculated one from the Materials Project"}, "values": {"sites": {"Ba": {"Vzz_1e21_V_per_m2": -1.67, "asymmetry": 0.0, "isotope": "137Ba", "quadrupole_coupling_size_MHz": 9.56, "highest_NQR_line_MHz": 4.78}, "Pd": {"Vzz_1e21_V_per_m2": null}, "As": {"Vzz_1e21_V_per_m2": 15.9, "asymmetry": 0.0, "Vzz_axis": "along c (towards a neighbouring As)", "isotope": "75As", "quadrupole_coupling_size_MHz": 119, "highest_NQR_line_MHz": 59.7}}}, "ground_state": {"method": "r²SCAN", "program": "dft", "energy_above_hull_meV_per_atom": 25, "magnetic_order": "none"}, "notes_on_the_results": {"notes": ["In 10²¹ V/m², Vzz comes out as +3.1 (asymmetry 0.00) at Pd. That isn't given as a value, since it's what is left of large parts that cancel, on which our codes have disagreed.", "By Löwdin's projections, As's p orbital along the axis of Vzz holds 1.02 electrons, and the two across it 1.27 each on average. These counts move charge from anions to cations, so they compare only between sites with like neighbours, and to about 0.03 electron. In our tests such counts followed large changes of a gradient, but not always those of about 10%.", "At Ba, a coarser mesh of k-points may change the gradient by up to a quarter, or by 0.04 × 10²¹ V/m² where it is small.", "The remaining notes are on the crystal's structure and ground state.", "The crystal lies 25 meV per atom above another structure of this formula, one from the Materials Project in space group I4/mmm too but with its atoms arranged differently."]}, "run_times": {"this_property": ["r²SCAN single point with electric field gradients, 2 runs (5 atoms): 19 s (1,728 k-points) and 28 s (3,888 k-points) on 4 vCPUs (AMD EPYC).", "r²SCAN single point (5 atoms, 864 k-points): 12 s on 4 vCPUs (AMD EPYC).", "Together these used 3.9 vCPU-minutes."]}}